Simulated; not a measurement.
{"formula": "Sr2Rh3PdGe4", "space_group": "P-4m2", "property": "Bader charges", "method": {"name": "r²SCAN, with Bader's analysis of the density", "program": "our DFT code", "known_error": "In our tests on over 100 crystals, our DFT code's and VASP's mean charges of an element differed by 0.01 e in the median, and by about 0.3 e at most, in perchlorates, where our DFT code's match a calculation with all the electrons."}, "notes": ["Sites are numbered by element in the order of the structure's list, and are given only where an element's atoms differ by 0.05 e or more.", "A Bader charge is not an oxidation state: in a salt it's usually smaller, and in an alloy it also counts how the atoms share the space.", "Our own script averages the atoms' charges, and gives any maximum of the density on a bond between two like atoms of a non-metal or metalloid to those atoms.", "Electrons between the atoms, as in an electride, count as an atom's unless the density has a maximum there."], "values": {"mean_charges_e": {"Sr": 1.4, "Rh": -0.79, "Pd": -0.55, "Ge": 0.03}, "charges_of_unlike_sites_e": {"Rh1": -0.61, "Rh2": -0.88, "Ge1": 0.08, "Ge2": 0.08, "Ge3": -0.01}, "mean_basin_volumes_Å3": {"Sr": 17.4, "Rh": 21.3, "Pd": 20.0, "Ge": 17.8}}, "structure": {"cell": {"a": 4.342, "c": 10.072}, "sites": [["Sr", "2g", 0, 0.5, 0.2528], ["Rh", "1a", 0, 0, 0], ["Rh", "2g", 0, 0.5, 0.6244], ["Pd", "1b", 0.5, 0.5, 0], ["Ge", "1c", 0.5, 0.5, 0.5], ["Ge", "1d", 0, 0, 0.5], ["Ge", "2g", 0, 0.5, 0.8735]], "relaxed_in": "r²SCAN", "starting_structure": "a calculated one from the Alexandria database"}, "ground_state": {"method": "r²SCAN", "program": "our DFT code", "energy_above_hull_meV_per_atom": 97, "magnetic_order": "none"}, "run_times": {"this_property": ["Our DFT code, r²SCAN single point with Bader charges (10 atoms, 486 k-points): 36 s on 4 vCPUs (AMD EPYC)."]}}